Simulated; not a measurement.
{"material": "amorphous Si₅₀Ca₂₉B₂₁ oxide", "nominal_atomic_percent": {"B": 8.06, "Ca": 11.13, "O": 61.61, "Si": 19.19}, "how_its_cells_were_made": "The learned potential PET-MAD-S 1.6 cooled 6 melts of about 99 atoms (starting temperature 3700 to 4400 K) at 100 to 120 K/ps, with its pressure corrected to DFT's, to 45% of their starting temperature, and then to 300 K in a few ps. VASP, in r²SCAN+rVV10 without spin, then relaxed each glass's atoms and volume at 0 K. Springs kept the hot anions from pairing. So fast a quench leaves more disorder than a real glass has, and the composition may really crystallise or unmix.", "caution": "Some of these results are doubtful; see the notes after them.", "cell": "Number 2 of 6. One cell's values scatter about the glass's.", "atoms_in_the_cell": {"B": 8, "Ca": 11, "O": 61, "Si": 19}, "structure": {"method": "A learned potential's quench, last relaxed in r²SCAN+rVV10 by our DFT code.", "cubic_cell_side_angstrom": 11.139, "positions_angstrom": {"B": [[3.38, 2.03, 11.03], [10.06, 2.57, 8.32], [10.92, 10.9, 8.39], [2.24, 4.22, 11.02], [5.86, 9.4, 1.35], [4.84, 0.4, 0.82], [7.56, 10.28, 5.26], [8.64, 10.34, 8.94]], "Ca": [[0.16, 1.32, 0.1], [1.61, 9.53, 5.8], [1.2, 5.55, 8.4], [9.61, 7.52, 9.69], [6.85, 1.68, 10.1], [8.32, 0.57, 2.55], [2.28, 10.65, 9.18], [4.19, 6.72, 0.31], [6.29, 9.35, 9.69], [8.53, 4.84, 7.45], [10.09, 0.8, 5.98]], "O": [[2.39, 1.21, 10.74], [6.68, 10.19, 6.34], [10.97, 5.6, 1.5], [10.28, 2.33, 9.52], [10.69, 5.51, 9.94], [7.23, 3.64, 9.03], [11.1, 5.69, 4.17], [7.54, 2.25, 1.25], [2.11, 7.56, 4.93], [10.0, 7.92, 5.0], [5.39, 1.64, 6.44], [9.49, 3.8, 0.54], [1.89, 1.08, 3.08], [3.9, 8.34, 9.93], [7.02, 4.75, 0.35], [0.97, 3.68, 0.15], [2.43, 5.48, 10.61], [8.77, 5.52, 5.16], [5.51, 3.6, 4.78], [3.21, 1.38, 7.93], [4.41, 1.37, 3.93], [5.68, 5.38, 6.78], [7.92, 6.13, 9.26], [10.42, 1.23, 2.41], [3.93, 7.58, 2.94], [6.41, 5.93, 4.23], [8.32, 9.04, 8.74], [1.39, 3.46, 7.75], [0.66, 11.03, 7.36], [2.34, 8.7, 7.84], [9.56, 10.94, 8.01], [5.41, 0.2, 8.79], [5.92, 10.69, 0.67], [8.07, 11.05, 9.93], [7.73, 9.08, 4.59], [4.73, 1.53, 0.07], [5.13, 8.41, 7.7], [8.16, 0.27, 4.85], [10.36, 8.52, 0.29], [3.88, 5.63, 4.81], [9.67, 2.82, 7.13], [4.0, 3.81, 8.05], [10.57, 6.09, 6.92], [5.02, 8.53, 5.09], [5.96, 8.3, 0.66], [3.14, 2.8, 5.77], [3.87, 0.08, 1.69], [0.2, 10.83, 4.48], [2.14, 5.83, 2.82], [3.34, 3.39, 0.06], [8.46, 7.05, 3.06], [0.41, 7.83, 2.62], [0.64, 10.3, 1.81], [8.08, 4.43, 2.75], [4.12, 10.52, 6.6], [5.42, 5.51, 9.54], [5.69, 9.54, 2.72], [3.51, 6.37, 8.02], [3.34, 10.07, 3.87], [0.15, 10.75, 9.68], [9.49, 9.41, 2.68]], "Si": [[10.82, 8.97, 1.71], [2.8, 2.89, 7.39], [0.56, 6.23, 2.75], [4.59, 2.35, 5.21], [6.99, 4.99, 9.86], [2.95, 6.66, 3.97], [3.34, 0.42, 3.16], [8.96, 8.39, 3.83], [4.5, 8.93, 3.63], [0.43, 0.29, 3.02], [3.64, 7.99, 8.39], [7.93, 5.68, 3.74], [10.8, 4.7, 0.16], [4.69, 5.24, 8.1], [5.36, 5.16, 5.17], [8.03, 3.77, 1.24], [5.29, 9.38, 6.42], [10.24, 6.33, 5.38], [4.64, 0.68, 7.51]]}}, "density": {"method": "The volume that VASP's r²SCAN+rVV10 gave after the learned potential's quench.", "known_error": "It was 4% from the measured density (root mean square) in 45 oxide glasses and dense films.", "g_per_cm3": 2.45}, "thermal_conductivity": {"method": "Calculated by the harmonic theory of Allen and Feldman, in r²SCAN+rVV10 without spin, by our plane-wave PAW DFT code. That relaxed the cell's atoms again at its volume, to 0.003 eV/Å, and found its force constants by perturbation theory, at 500 eV and Γ. They were interpolated to 4×4×4 wavevectors, with the long-ranged forces of the Born charges. A mode's diffusivity sums its couplings to the others by the heat flux, and we gave that sum's delta function a Gaussian's standard deviation of 1.4 meV, which is four spacings of the lower half of the modes. The modes have Bose–Einstein statistics, and the structure is frozen at every temperature. Anharmonicity, the long free paths of sound waves, any electrons' heat and a film's interfaces are left out.", "known_error": "It usually reads low, and it failed its check on films. For about 55 bulk oxide glasses at room temperature, it gave a median 0.8 of the measured value, and 0.65 to 1.1 for eight in ten. About a quarter of those were measured as diffusivities, which we multiplied by our own heat capacities. For 19 oxide and nitride films the median was 0.8 too, but that range was 0.5 to 1.6, and it predicted the changes between one laboratory's films no better than assuming none. In–Zn and In–Ga–Zn oxides read 0.45 to 0.75, and no oxide of Hf or Zr could be checked. Other temperatures are nearly unchecked, and the cold values can be much lower still, as Si₃N₄'s was at 100 K.", "at_300_k_w_per_m_k": 0.697, "along_x_y_and_z_at_300_k_w_per_m_k": [0.656, 0.741, 0.694], "by_temperature_w_per_m_k": {"100 K": 0.384, "150 K": 0.512, "200 K": 0.596, "250 K": 0.654, "300 K": 0.697, "400 K": 0.755, "500 K": 0.791, "600 K": 0.814}}, "dielectric_response": {"method": "Perturbation theory in r²SCAN+rVV10 by our DFT code, on a shifted 2×2×2 mesh, with the ions' part from the harmonic modes at Γ. One soft mode can dominate that part in a cell.", "known_error": "These weren't themselves checked against measurements. In 356 oxide cells both constants were a median 2% above those of a method in VASP, whose static constant erred by about 25% against measured oxides. That one was 1.6 to 1.8 times too high for five of nine films with much La or Zr, and only 0.4 to 0.6 of the four highest measured constants, those of Nb₂O₅, SrTa₂O₆, LaLuO₃ and a bismuth borate.", "electronic_dielectric_constant": 2.41, "static_dielectric_constant": 6.39, "mean_born_charges_e": {"B": 1.99, "Ca": 2.34, "O": -1.65, "Si": 3.11}}, "notes_on_the_results": {"caution": ["In this cell, as last relaxed in r²SCAN+rVV10 by our DFT code, boron has only two neighbours within 2 Å at 1 of 8 sites. The learned potential's fast quench often leaves such atoms, which a real glass needn't have. In r²SCAN+rVV10, cells with them typically have a harmonic mode at 1,800 to 2,100 cm⁻¹, which cells without them lack."]}, "run_times": ["r²SCAN+rVV10 relaxation, perturbation theory with a field and Allen–Feldman sums in our DFT code (99 atoms): 397 s on 16 vCPUs (AMD EPYC)."]}